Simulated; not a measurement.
{"material": "HfZn₂ on ZnO(10-10)", "family": "contacts to zinc oxide and gallium oxide", "design": {"semiconductor": "ZnO", "face": "(10-10)", "contact": "HfZn2"}, "name": "HfZn₂ on ZnO(10-10)", "semiconductor": "ZnO", "semiconductor_face": "(10-10)", "contact": "HfZn2", "contact_structure": "relaxed from COD 7221109", "contact_space_group": "Fd-3m", "spin": "none, so any magnetic order is left out", "terminating_element": null, "segregated_element": null, "method": "Periodic cells of alternating semiconductor and contact, each with two interfaces and its own orientation of the contact, which takes the strain. The learned potential PET-MAD chose each cell's endings and arrangement. Our DFT code then relaxed all but the semiconductor's middle in r²SCAN (PAW, 480 eV). A barrier joins r²SCAN's Fermi level to the bulk's HSE06 band edges through the electrostatic potential in that middle, with spin–orbit coupling in the valence edge. It and the interface energy are means of the cell's two interfaces. The interface energy is against the bulk semiconductor and the strained contact, whose strain energy is the learned potential's, at the chemical potentials given, which are in the middle of any range that is left free, and against the pure element for any added atoms. That with no reservoir has each cell at the potentials that favour it least, of those that the two crystals allow. A relaxation has settled once its forces are under 0.12 eV/Å and the next step promises under 0.03 eV, or once they are under 0.35 eV/Å and two steps have gained under 0.03 eV.", "check_against_measurements": {"summary": "This method failed its comparison with measurements on such contacts. Against published electron barriers of 28 contacts on ZnO and β-Ga₂O₃, it was 0.57 eV off (root mean square), and 0.28 eV too low on average. The difference between two contacts was 0.75 eV off, which is worse than the 0.25 eV of predicting none, as it makes barriers vary with the metal far more than measured ones do. Compounds and interface energies are unchecked. That comparison came before the search was made to favour stoichiometric faces, and a rerun of most of its cases was still worse than predicting none. The calculated gaps of ZnO and β-Ga₂O₃ are only 2.50 and 4.19 eV, against a measured 3.35 (as quoted in Allen's thesis, University of Canterbury, 2008) and 4.88 (as quoted by Mock et al., Physical Review B 96, 245205, 2017), so hole barriers are probably too low. So these values are this method's, and aren't known to be a real contact's.", "properties": {}}, "notes": ["every interface is clean and at 0 K; the search lets the outer 3 to 4 Å of each crystal mix, which for a reactive metal can take up most or all of the contact, as that may be only 11 Å thick", "the search is short and can miss the lowest arrangement, and the barriers have no image lowering or band bending", "the k-mesh is shifted to leave out the zone's centre, so states at a band's very edge aren't sampled; a negative barrier means that the Fermi level lies in the band, and its size is rough", "VASP supplied the band edges' small steps from the k-mesh to the true extrema, and the spin–orbit shift", "in choosing the cells, any more or less O than a stoichiometric face has was priced at whichever end of the semiconductor's range of chemical potentials favours it least"], "caution": "Some of these results are doubtful; see the notes after them.", "electron_barrier_eV": -0.41, "hole_barrier_eV": 2.91, "hse06_band_gap_eV": 2.5, "interface_energy_J_per_m2": -0.3, "interface_energy_with_no_reservoir_J_per_m2": -0.06, "values_are": "means over the cells", "cells_without_a_result": 0, "barrier_standard_error_eV": 0.27, "barrier_standard_error_is": "from the 0.27 eV by which such a contact's cells usually scatter", "chemical_potentials_against_the_elements_eV": {"Zn": -0.19, "O": -3.08, "Hf": -0.38}, "cells": [{"contact_face": "(100)", "contact_strains_percent": [1.5, -5.7], "area_angstrom2": 50.8, "formula": "Hf15O50Zn72", "electron_barrier_eV": -0.41, "hole_barrier_eV": 2.91, "interface_energy_J_per_m2": -0.3, "rough_electron_barriers_at_the_semiconductors_upper_and_lower_faces_from_the_field_in_its_middle_eV": [-0.22, -0.6], "k_mesh": [6, 4, 1], "largest_force_eV_per_angstrom": 0.103, "relaxation_settled": true, "thickest_mixed_layer_angstrom": 1.7, "contact_atoms": 39, "contact_atoms_over_3.6_angstrom_from_the_semiconductors": 20, "structure_from_the_learned_potential": {"lattice_angstrom": [[0.0, 5.226, 0.0], [-9.716, 0.0, 0.0], [4.194, 1.475, 35.584]], "species": ["Zn", "Zn", "Zn", "Zn", "Zn", "O", "Zn", "Zn", "Zn", "Hf", "Hf", "Hf", "O", "O", "Zn", "O", "O", "Zn", "Zn", "O", "O", "Zn", "Zn", "O", "Zn", "O", "O", "O", "Zn", "Zn", "Zn", "Zn", "O", "Zn", "O", "Zn", "O", "Zn", "O", "Zn", "O", "Zn", "O", "Zn", "O", "Zn", "O", "Zn", "O", "Zn", "O", "Zn", "O", "Zn", "O", "Zn", "O", "Zn", "O", "Zn", "O", "Zn", "O", "Zn", "O", "Zn", "O", "Zn", "O", "Zn", "O", "Zn", "O", "Zn", "O", "Zn", "O", "Zn", "O", "Zn", "Zn", "Zn", "O", "O", "O", "O", "Zn", "O", "Zn", "O", "Zn", "Zn", "Zn", "Zn", "O", "O", "O", "O", "O", "O", "Zn", "Zn", "Zn", "Hf", "Hf", "O", "O", "O", "Zn", "Zn", "Zn", "Hf", "Hf", "Zn", "Zn", "Zn", "Zn", "Hf", "Hf", "Zn", "Zn", "Zn", "Zn", "Hf", "Hf", "Zn", "Zn", "Zn", "Zn", "Hf", "Hf", "Zn", "Zn", "Zn", "Zn", "Hf", "Hf"], "cartesian_positions_angstrom": [[-4.108, 4.205, -13.378], [-3.846, 1.746, -13.295], [-9.296, 4.358, -13.04], [-9.291, 1.72, -13.015], [-6.277, 0.483, -12.792], [-2.923, 4.796, -11.585], [-1.741, 3.189, -12.018], [-5.315, 2.528, -11.466], [-7.863, 3.038, -11.414], [-1.557, 0.754, -10.7], [-4.682, 5.138, -10.536], [-7.978, 0.434, -10.584], [-1.628, 2.67, -10.069], [-0.008, 0.214, -9.498], [-3.619, 2.663, -9.35], [-3.195, 0.612, -9.279], [-6.374, 0.212, -9.355], [-9.414, 3.052, -9.442], [-6.486, 2.861, -9.331], [-3.266, 3.199, -7.5], [-9.702, 3.215, -7.52], [-0.012, 5.186, -7.392], [-3.222, 5.161, -7.373], [-6.481, 3.174, -7.434], [-6.467, 5.153, -7.328], [-8.107, 0.602, -6.557], [-1.607, 0.618, -6.549], [-4.844, 0.593, -6.525], [-1.619, 2.598, -6.578], [-8.123, 2.58, -6.516], [-4.85, 2.566, -6.495], [-4.856, -0.011, -4.611], [-4.858, 3.242, -4.679], [-1.619, -0.009, -4.63], [-1.619, 3.237, -4.723], [-8.099, -0.005, -4.623], [-8.099, 3.245, -4.692], [-6.478, 2.62, -3.74], [-6.478, 0.64, -3.74], [-3.239, 2.62, -3.74], [-3.239, 0.64, -3.74], [0.0, 2.62, -3.74], [0.0, 0.64, -3.74], [-3.239, 0.008, -1.87], [-3.239, 3.253, -1.87], [0.0, 0.008, -1.87], [0.0, 3.253, -1.87], [-6.478, 0.008, -1.87], [-6.478, 3.253, -1.87], [-4.858, 2.62, -0.935], [-4.858, 0.64, -0.935], [-1.619, 2.62, -0.935], [-1.619, 0.64, -0.935], [-8.097, 2.62, -0.935], [-8.097, 0.64, -0.935], [-1.619, 0.008, 0.935], [-1.619, 3.253, 0.935], [-8.097, 0.008, 0.935], [-8.097, 3.253, 0.935], [-4.858, 0.008, 0.935], [-4.858, 3.253, 0.935], [-3.239, 2.62, 1.87], [-3.239, 0.64, 1.87], [0.0, 2.62, 1.87], [0.0, 0.64, 1.87], [-6.478, 2.62, 1.87], [-6.478, 0.64, 1.87], [0.0, 0.008, 3.74], [0.0, 3.253, 3.74], [-6.478, 0.008, 3.74], [-6.478, 3.253, 3.74], [-3.239, 0.008, 3.74], [-3.239, 3.253, 3.74], [-1.622, 2.631, 4.645], [-1.626, 0.663, 4.615], [-8.092, 2.626, 4.665], [-8.083, 0.647, 4.662], [-4.863, 2.611, 4.674], [-4.864, 0.622, 4.724], [-1.666, 5.202, 6.407], [-7.985, 5.201, 6.471], [-4.901, 5.19, 6.571], [-8.055, 3.225, 6.591], [-4.893, 3.204, 6.592], [-1.653, 3.237, 6.562], [-9.708, 0.673, 7.202], [-3.27, 2.571, 7.474], [-3.22, 0.595, 7.434], [-9.722, 2.627, 7.414], [-6.491, 0.552, 7.627], [-6.47, 2.546, 7.571], [-9.668, 5.157, 8.891], [-3.042, 5.098, 9.202], [-6.575, 5.078, 9.493], [-0.05, 3.253, 9.379], [-6.471, 3.079, 9.511], [-4.674, 0.377, 10.168], [-3.278, 3.129, 9.419], [-8.363, 0.568, 10.235], [-1.422, 0.646, 10.129], [-8.143, 2.555, 10.374], [-1.666, 2.587, 10.315], [-4.836, 2.339, 10.557], [-4.518, 4.719, 11.996], [-9.866, 5.162, 11.647], [-8.656, 3.664, 12.074], [-6.375, 5.004, 12.118], [-1.895, 4.132, 12.114], [-5.971, 2.006, 13.062], [-8.539, 1.913, 13.222], [-3.365, 1.842, 13.201], [-7.41, 4.501, 13.751], [-2.28, 4.429, 14.071], [-9.768, 0.617, 14.883], [-4.791, 0.597, 14.922], [-4.746, 3.231, 14.896], [-9.708, 3.134, 15.113], [-7.19, 1.92, 15.727], [-2.397, 1.905, 15.924], [-8.446, 4.567, 16.703], [-6.02, 4.509, 16.685], [-3.6, 4.528, 16.82], [-1.16, 4.532, 16.846], [-9.652, 1.888, 17.708], [-4.805, 1.912, 17.699], [-7.226, 3.184, 18.49], [-2.401, 3.209, 18.66], [-7.214, 0.594, 18.51], [-2.396, 0.615, 18.684], [-9.732, 4.517, 19.562], [-4.724, 4.521, 19.608], [-8.433, 1.844, 20.358], [-3.601, 1.943, 20.609], [-5.984, 1.859, 20.39], [-1.126, 1.963, 20.448], [-7.202, 4.418, 20.973], [-2.452, 4.607, 21.62]]}, "structure_relaxed_in_r2scan": {"lattice_angstrom": [[0.0, 5.226, 0.0], [-9.716, 0.0, 0.0], [4.109, 1.347, 35.774]], "species": ["Zn", "Zn", "Zn", "Zn", "Zn", "O", "Zn", "Zn", "Zn", "Hf", "Hf", "Hf", "O", "O", "Zn", "O", "O", "Zn", "Zn", "O", "O", "Zn", "Zn", "O", "Zn", "O", "O", "O", "Zn", "Zn", "Zn", "Zn", "O", "Zn", "O", "Zn", "O", "Zn", "O", "Zn", "O", "Zn", "O", "Zn", "O", "Zn", "O", "Zn", "O", "Zn", "O", "Zn", "O", "Zn", "O", "Zn", "O", "Zn", "O", "Zn", "O", "Zn", "O", "Zn", "O", "Zn", "O", "Zn", "O", "Zn", "O", "Zn", "O", "Zn", "O", "Zn", "O", "Zn", "O", "Zn", "Zn", "Zn", "O", "O", "O", "O", "Zn", "O", "Zn", "O", "Zn", "Zn", "Zn", "Zn", "O", "O", "O", "O", "O", "O", "Zn", "Zn", "Zn", "Hf", "Hf", "O", "O", "O", "Zn", "Zn", "Zn", "Hf", "Hf", "Zn", "Zn", "Zn", "Zn", "Hf", "Hf", "Zn", "Zn", "Zn", "Zn", "Hf", "Hf", "Zn", "Zn", "Zn", "Zn", "Hf", "Hf", "Zn", "Zn", "Zn", "Zn", "Hf", "Hf"], "cartesian_positions_angstrom": [[-3.992, 4.547, -13.418], [-3.858, 2.109, -13.369], [-9.226, 4.502, -13.063], [-9.221, 1.866, -13.077], [-6.3, 0.782, -12.801], [-2.963, 5.023, -11.68], [-1.648, 3.361, -12.052], [-5.298, 2.616, -11.404], [-7.839, 3.042, -11.399], [-1.539, 0.885, -10.739], [-4.672, 5.208, -10.528], [-7.984, 0.405, -10.547], [-1.615, 2.796, -10.11], [-0.019, 0.329, -9.478], [-3.63, 2.732, -9.396], [-3.16, 0.665, -9.299], [-6.366, 0.231, -9.319], [-9.387, 3.069, -9.481], [-6.579, 2.933, -9.319], [-3.27, 3.23, -7.52], [-9.701, 3.235, -7.543], [-0.015, 5.207, -7.434], [-3.214, 5.193, -7.415], [-6.484, 3.2, -7.417], [-6.459, 5.185, -7.323], [-8.114, 0.618, -6.557], [-1.604, 0.636, -6.553], [-4.828, 0.62, -6.524], [-1.622, 2.618, -6.607], [-8.136, 2.597, -6.52], [-4.84, 2.593, -6.505], [-4.853, -0.004, -4.628], [-4.858, 3.25, -4.67], [-1.618, -0.004, -4.652], [-1.619, 3.24, -4.726], [-8.101, 0.0, -4.642], [-8.1, 3.25, -4.681], [-6.478, 2.62, -3.74], [-6.478, 0.64, -3.74], [-3.239, 2.62, -3.74], [-3.239, 0.64, -3.74], [0.0, 2.62, -3.74], [0.0, 0.64, -3.74], [-3.239, 0.008, -1.87], [-3.239, 3.253, -1.87], [0.0, 0.008, -1.87], [0.0, 3.253, -1.87], [-6.478, 0.008, -1.87], [-6.478, 3.253, -1.87], [-4.858, 2.62, -0.935], [-4.858, 0.64, -0.935], [-1.619, 2.62, -0.935], [-1.619, 0.64, -0.935], [-8.097, 2.62, -0.935], [-8.097, 0.64, -0.935], [-1.619, 0.008, 0.935], [-1.619, 3.253, 0.935], [-8.097, 0.008, 0.935], [-8.097, 3.253, 0.935], [-4.858, 0.008, 0.935], [-4.858, 3.253, 0.935], [-3.239, 2.62, 1.87], [-3.239, 0.64, 1.87], [0.0, 2.62, 1.87], [0.0, 0.64, 1.87], [-6.478, 2.62, 1.87], [-6.478, 0.64, 1.87], [0.0, 0.008, 3.74], [0.0, 3.253, 3.74], [-6.478, 0.008, 3.74], [-6.478, 3.253, 3.74], [-3.239, 0.008, 3.74], [-3.239, 3.253, 3.74], [-1.624, 2.622, 4.648], [-1.625, 0.654, 4.619], [-8.085, 2.622, 4.672], [-8.081, 0.644, 4.661], [-4.868, 2.616, 4.696], [-4.866, 0.623, 4.732], [-1.655, 5.194, 6.428], [-7.953, 5.208, 6.488], [-4.923, 5.198, 6.598], [-8.005, 3.229, 6.575], [-4.909, 3.209, 6.609], [-1.647, 3.225, 6.553], [-9.689, 0.654, 7.198], [-3.278, 2.566, 7.464], [-3.226, 0.591, 7.435], [-9.681, 2.61, 7.356], [-6.49, 0.562, 7.695], [-6.468, 2.564, 7.665], [-9.569, 5.164, 8.919], [-3.09, 5.098, 9.213], [-6.58, 5.124, 9.618], [0.046, 3.232, 9.278], [-6.46, 3.121, 9.599], [-4.662, 0.483, 10.242], [-3.26, 3.14, 9.404], [-8.373, 0.616, 10.311], [-1.416, 0.575, 10.065], [-8.159, 2.603, 10.467], [-1.574, 2.514, 10.05], [-4.79, 2.471, 10.636], [-4.41, 4.918, 12.087], [-9.996, 5.248, 11.739], [-8.778, 3.759, 12.144], [-6.33, 4.792, 12.171], [-2.221, 4.664, 12.336], [-5.98, 2.096, 13.195], [-8.619, 1.996, 13.253], [-3.365, 2.127, 13.396], [-7.455, 4.598, 13.776], [-2.337, 4.648, 14.342], [-9.761, 0.73, 15.028], [-4.806, 0.728, 15.022], [-4.813, 3.401, 15.051], [-9.741, 3.28, 15.211], [-7.242, 2.066, 15.767], [-2.416, 2.057, 16.073], [-8.492, 4.705, 16.857], [-6.075, 4.663, 16.787], [-3.653, 4.679, 17.005], [-1.196, 4.686, 17.04], [-9.693, 2.046, 17.84], [-4.85, 2.05, 17.799], [-7.236, 3.324, 18.607], [-2.446, 3.348, 18.827], [-7.226, 0.731, 18.634], [-2.442, 0.754, 18.875], [-9.752, 4.681, 19.734], [-4.768, 4.644, 19.83], [-8.46, 2.018, 20.472], [-3.635, 2.074, 20.795], [-6.017, 1.974, 20.541], [-1.161, 2.134, 20.634], [-7.232, 4.553, 21.106], [-2.451, 4.787, 21.841]]}}], "notes_on_the_results": {"notes": ["in cell 1 one or more of the contact's atoms have at least four O neighbours, as in their oxide, which the mixed layer's thickness can miss; the barrier is that of this reacted interface", "at electron barriers under 0.37 eV the Fermi level is inside r²SCAN's own conduction band, whose electrons may hold the barrier up", "in its cell the two crystals have mixed, so the interface isn't abrupt: the barrier there is that of the mixed layer found, and not of the contact's own crystal and face, and the interface energy includes the heat of that reaction, as far as this thin cell and short search let it go", "the search could add or remove atoms at the chemical potentials given, as if from a reservoir, and the interface energy includes what that gained; had the two crystals been their only source, with pure elements left over, the same cells would give −0.06 J/m², or less if those elements reacted in turn"]}, "run_times": ["structure search with the learned potential PET-MAD (137 atoms): 809 s on 16 vCPUs (AMD EPYC).", "r²SCAN relaxation in our DFT code (137 atoms): 743 s on 16 vCPUs (Intel Xeon).", "r²SCAN single point in our DFT code (137 atoms): 1,431 s on 16 vCPUs (Intel Xeon)."]}